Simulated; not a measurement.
{"formula": "C", "crystal": "diamond", "space_group": "Fd-3m", "property": "how much a point defect lowers the lattice thermal conductivity", "of": {"defect": "Cl between the atoms", "charge": -1, "unpaired_electrons": 0, "masses_amu": {"Cl": 35.4}, "1e20_per_cm3_as_percent_of_the_atoms": 0.056}, "series": ["Defects between the atoms in diamond, at a charge of −1, as scatterers of heat", "Cl between the atoms in diamond, at each charge, as a scatterer of heat", "Cl between the atoms in different crystals, at a charge of −1, as a scatterer of heat"], "method": {"programs": "VASP 6.6.1 for the forces, phono3py 4.13 for three-phonon scattering and the Boltzmann equation, FourPhonon 1.3 for four-phonon scattering, and our own scripts for the sum over the three lowest branches, isotope scattering (by Tamura's formula), relaxations, force constants and T-matrix", "steps": ["The defect's spin and starting structure were taken from a separate search of ours in VASP, among several structures. By that search's energies in r²SCAN, set against HSE06's band edges, this is its stable charge for Fermi levels from 3.14 to 5.3 eV above the valence-band top, in a gap of 5.3 eV.", "It was relaxed in r²SCAN in supercells of 64 and 216 sites, and from r²SCAN's structure in HSE06 and in PBEsol in 64, each at that method's own lattice constants, in a uniform background charge. Since one k-point can distort a defect in the small supercell, r²SCAN relaxed it there with 4 symmetric ones, and the force that one alone then leaves was taken out of the other two methods' relaxations. Its distances and stretching constants are given for the large supercell in r²SCAN, and for the small one in the other two.", "In each of those, force constants were calculated for the guest and its first neighbours, and for any far-moved or spin-bearing atoms and their neighbours, by moves of ±0.02 Å, with symmetry used for equivalent atoms. In r²SCAN's small supercell that was done for the nearest 17 atoms, out to about the second neighbours, and every method takes the outer ones' part from there. HSE06 and PBEsol take the change from the small supercell to the large one from r²SCAN. Further out, to about 7 Å, the change in the force constants comes from the defect's strain and the pure crystal's third-order constants.", "Each phonon's rate of scattering is the T-matrix's, which holds to all orders for one defect in an endless crystal (after Mingo and others, 2010). It's averaged over the defect's orientations, multiplied by the concentration, and added to the phonon's other rates. A rate that is given for a frequency is a weighted mean over the phonons within about 12% of it, each scaled to it as the fourth power (or within about 20% and as the square, for the pure crystal's). So near a sharp resonance it can be far from the rate at that very frequency. Mass and bonds interfere, so their separate parts don't add up to the whole. A resonance here is a frequency at which one scattering channel's phase shift rises through an odd multiple of π/2, where that channel scatters as strongly as it can. It may be sharp or very broad, and is counted only if the shift goes on by at least 0.1π before it falls back. The shifts are found with the crystal's spectrum smoothed over about 0.2% of its highest frequency, so a resonance that needs a sharper feature of that spectrum, such as a flat band's edge, isn't counted. In 200 tests on coarser grids of frequencies and wavevectors, 96% gave the same result within 3%. In the others the lowest resonance moved by up to 60%, or was found on only one grid.", "The pure crystal was relaxed in each method, at 0 K and with no thermal expansion. HSE06's was relaxed in r²SCAN with the hybrid's change in the forces and stress added, as found in a supercell of 64 atoms.", "Its harmonic force constants come from moving each atom by ±0.02 Å, in r²SCAN in a supercell of 216 atoms. HSE06's and PBEsol's are those, plus the method's own difference from r²SCAN in 64 atoms. Each supercell has one k-point, away from Γ, and a cutoff of 420 eV.", "Its third- and fourth-order constants were fitted to the forces in small, randomly shaken supercells, in r²SCAN and in PBEsol. HSE06 has no fit of its own. It takes r²SCAN's, with the third order multiplied by 1.06, the ratio of the two methods' cubic forces in one shaken supercell.", "The conductivity is the lattice's alone, with three-phonon, four-phonon and natural isotope scattering, and is a mean over directions unless one is named. Relaxation times were summed over a mesh of 29,791 wavevectors, except in the three lowest branches, which our own script summed over 6,000 distinct ones that crowd towards Γ. There the three- and four-phonon rates are interpolated, with the three-phonon ones near Γ calculated on meshes two and four times as fine. For longer waves than were calculated, both are taken to fall as the square of the frequency. What the full solution of the Boltzmann equation adds to the relaxation times' result was taken from a mesh of 9,261 wavevectors, and the tunnelling between branches was added."], "known_error": "This method missed our pass mark against measurements at 300 K. For 11 impurities that give few free carriers, r²SCAN's added thermal resistivity is typically off by a factor of 1.6, either way, where the mark was 1.5. The worst three are off by 2.5 to 3, and the conductivity itself typically by 22%. Of 21 pairs of their samples that differ clearly, 15 are in the right order. A twelfth impurity gave no result. No interstitial is in that check. It's much worse for dopants that give free carriers. For five in Si, 3C-SiC and GaN, the measured added resistivity is typically four times r²SCAN's, and can be far more, probably because the carriers' own scattering is left out. So these values aren't those of a crystal with that many free carriers. The change in the force constants is cut off beyond the nearest atoms, in every method alike. Against r²SCAN's own forces for a frozen sound wave, on ten dopants, that put the bonds' part of the scattering off by about 10% in the middle of the acoustic band, and by a typical factor of 1.5 (2.7 at worst) at the lowest frequencies tested, either way. Against published calculations of 12 defects, r²SCAN's added resistivity is within 40% for nine. For three shallow dopants it's about two to four times smaller than theirs, which we haven't explained."}, "results": {"r²SCAN": {"mean_conductivity_at_300_K_without_free_carriers_W_per_m_K": {"pure": 2250, "1e17 per cm³": 2230, "1e18 per cm³": 2090, "1e19 per cm³": 1390, "1e20 per cm³": 535, "1e21 per cm³": 199}, "defects_per_cm3_that_lower_it_by": {"a tenth": 1.4e+18, "half": 1.8e+19}, "with_1e20_defects_per_cm3": {"fall_at_300_K_percent": 76, "added_thermal_resistivity_at_300_K_m_K_per_kW": 1.4, "conductivity_at_300_K_with_part_of_the_scattering_W_per_m_K": {"the change of the bonds alone, as if the guest had no mass": 793}, "other_conductivities_W_per_m_K": {"at 200 K": {"pure": 4770, "with_defects": 1080}, "at 400 K": {"pure": 1540, "with_defects": 424}, "at 600 K": {"pure": 964, "with_defects": 356}, "with boundaries that limit free paths to 20 nm, at 300 K": {"pure": 77.9, "with_defects": 58.1}, "with boundaries that limit free paths to 100 nm, at 300 K": {"pure": 314, "with_defects": 143}, "with boundaries that limit free paths to 1000 nm, at 300 K": {"pure": 1220, "with_defects": 269}}, "below_which_half_of_the_heat_is_carried_by_relaxation_times_at_300_K": {"frequency_THz": {"pure": 14}, "free_path_nm": {"pure": 500}}, "mean_scattering_rates_of_phonons_at_300_K_per_ns": {"4 THz": {"by_the_defects": 0.66, "by_their_bonds_alone": 0.15, "in_the_pure_crystal": 4.3}, "6 THz": {"by_the_defects": 6.5, "by_their_bonds_alone": 0.81, "in_the_pure_crystal": 8.7}, "8 THz": {"by_the_defects": 200, "by_their_bonds_alone": 2.9, "in_the_pure_crystal": 13}, "12 THz": {"by_the_defects": 160, "by_their_bonds_alone": 89, "in_the_pure_crystal": 19}, "16 THz": {"by_the_defects": 160, "by_their_bonds_alone": 110, "in_the_pure_crystal": 21}, "24 THz": {"by_the_defects": 150, "by_their_bonds_alone": 160, "in_the_pure_crystal": 40}}}, "lowest_resonance": {"frequency_THz": 7.8}, "the_guest's_neighbours": [{"to": "1 C", "distance_Å": 1.46, "stretching_constant_eV_per_Å2": 60.2}, {"to": "2 C", "distance_Å": 1.68, "stretching_constant_eV_per_Å2": 12.5}], "principal_stiffnesses_against_moving_that_atom_alone_eV_per_Å2": {"Cl": [16.4, 51.0, 93.5]}}, "HSE06": {"mean_conductivity_at_300_K_without_free_carriers_W_per_m_K": {"pure": 2510, "1e17 per cm³": 2490, "1e18 per cm³": 2330, "1e19 per cm³": 1550, "1e20 per cm³": 608, "1e21 per cm³": 223}, "defects_per_cm3_that_lower_it_by": {"a tenth": 1.4e+18, "half": 1.8e+19}, "with_1e20_defects_per_cm3": {"fall_at_300_K_percent": 76, "added_thermal_resistivity_at_300_K_m_K_per_kW": 1.2, "conductivity_at_300_K_with_part_of_the_scattering_W_per_m_K": {"the change of the bonds alone, as if the guest had no mass": 917}, "other_conductivities_W_per_m_K": {"at 200 K": {"pure": 5440, "with_defects": 1210}, "at 400 K": {"pure": 1700, "with_defects": 480}, "at 600 K": {"pure": 1060, "with_defects": 401}, "with boundaries that limit free paths to 20 nm, at 300 K": {"pure": 79.3, "with_defects": 60.2}, "with boundaries that limit free paths to 100 nm, at 300 K": {"pure": 323, "with_defects": 152}, "with boundaries that limit free paths to 1000 nm, at 300 K": {"pure": 1300, "with_defects": 290}}, "below_which_half_of_the_heat_is_carried_by_relaxation_times_at_300_K": {"frequency_THz": {"pure": 14}, "free_path_nm": {"pure": 580}}, "mean_scattering_rates_of_phonons_at_300_K_per_ns": {"4 THz": {"by_the_defects": 0.62, "by_their_bonds_alone": 0.13, "in_the_pure_crystal": 3.3}, "6 THz": {"by_the_defects": 6.2, "by_their_bonds_alone": 0.7, "in_the_pure_crystal": 6.9}, "8 THz": {"by_the_defects": 200, "by_their_bonds_alone": 2.6, "in_the_pure_crystal": 11}, "12 THz": {"by_the_defects": 130, "by_their_bonds_alone": 79, "in_the_pure_crystal": 17}, "16 THz": {"by_the_defects": 160, "by_their_bonds_alone": 100, "in_the_pure_crystal": 19}, "24 THz": {"by_the_defects": 130, "by_their_bonds_alone": 140, "in_the_pure_crystal": 38}}}, "lowest_resonance": {"frequency_THz": 7.8}, "the_guest's_neighbours": [{"to": "1 C", "distance_Å": 1.45, "stretching_constant_eV_per_Å2": 64.4}, {"to": "2 C", "distance_Å": 1.66, "stretching_constant_eV_per_Å2": 13.7}], "principal_stiffnesses_against_moving_that_atom_alone_eV_per_Å2": {"Cl": [16.5, 53.3, 96.5]}}, "PBEsol": {"mean_conductivity_at_300_K_without_free_carriers_W_per_m_K": {"pure": 2220, "1e17 per cm³": 2210, "1e18 per cm³": 2070, "1e19 per cm³": 1400, "1e20 per cm³": 536, "1e21 per cm³": 194}, "defects_per_cm3_that_lower_it_by": {"a tenth": 1.5e+18, "half": 1.9e+19}, "with_1e20_defects_per_cm3": {"fall_at_300_K_percent": 76, "added_thermal_resistivity_at_300_K_m_K_per_kW": 1.4, "conductivity_at_300_K_with_part_of_the_scattering_W_per_m_K": {"the change of the bonds alone, as if the guest had no mass": 790}, "other_conductivities_W_per_m_K": {"at 200 K": {"pure": 4770, "with_defects": 1060}, "at 400 K": {"pure": 1510, "with_defects": 429}, "at 600 K": {"pure": 934, "with_defects": 359}, "with boundaries that limit free paths to 20 nm, at 300 K": {"pure": 79.5, "with_defects": 59.8}, "with boundaries that limit free paths to 100 nm, at 300 K": {"pure": 319, "with_defects": 147}, "with boundaries that limit free paths to 1000 nm, at 300 K": {"pure": 1210, "with_defects": 274}}, "below_which_half_of_the_heat_is_carried_by_relaxation_times_at_300_K": {"frequency_THz": {"pure": 14}, "free_path_nm": {"pure": 490}}, "mean_scattering_rates_of_phonons_at_300_K_per_ns": {"4 THz": {"by_the_defects": 0.75, "by_their_bonds_alone": 0.17, "in_the_pure_crystal": 4.1}, "6 THz": {"by_the_defects": 11, "by_their_bonds_alone": 0.92, "in_the_pure_crystal": 8.2}, "8 THz": {"by_the_defects": 87, "by_their_bonds_alone": 3.4, "in_the_pure_crystal": 13}, "12 THz": {"by_the_defects": 130, "by_their_bonds_alone": 55, "in_the_pure_crystal": 19}, "16 THz": {"by_the_defects": 150, "by_their_bonds_alone": 110, "in_the_pure_crystal": 22}, "24 THz": {"by_the_defects": 150, "by_their_bonds_alone": 160, "in_the_pure_crystal": 42}}}, "lowest_resonance": {"frequency_THz": 7.2}, "the_guest's_neighbours": [{"to": "1 C", "distance_Å": 1.46, "stretching_constant_eV_per_Å2": 60.1}, {"to": "2 C", "distance_Å": 1.68, "stretching_constant_eV_per_Å2": 12.7}], "principal_stiffnesses_against_moving_that_atom_alone_eV_per_Å2": {"Cl": [14.5, 50.0, 89.4]}}}, "agreement": "At 300 K, 1e20 of these defects per cm³ lower the mean conductivity by 76% in r²SCAN, 76% in HSE06 and 76% in PBEsol. So the methods agree closely on the added resistivity, whose largest value is 1.14 times the smallest. The lowest resonance is at 7.8 THz in r²SCAN, 7.8 THz in HSE06 and 7.2 THz in PBEsol.", "structure": {"host": {"cell_in_Å": {"r²SCAN": {"a": 3.561}, "HSE06": {"a": 3.543}, "PBEsol": {"a": 3.555}}, "sites_in_r²SCAN": [["C", "8a", 0.125, 0.125, 0.125]], "origin_choice": 2, "starting_structure": "a measured one from the Crystallography Open Database"}, "the_guest's_place_in_r²SCAN_as_fractions_of_the_cell": [0.603, 0.375, 0.875], "nearby_atoms_in_r²SCAN_in_Å_from_the_guest_with_x_along_a_and_y_in_the_plane_of_a_and_b": [["Cl", 0.0, 0.0, 0.0], ["C", -1.46, 0.0, 0.0], ["C", 0.32, -1.17, -1.17], ["C", 0.32, 1.17, 1.17], ["C", 1.07, 0.09, 1.9], ["C", 1.07, -1.9, -0.09], ["C", 1.07, 1.9, 0.09], ["C", 1.07, -0.09, -1.9], ["C", 1.89, -0.88, 0.88], ["C", 1.89, 0.88, -0.88], ["C", -1.93, -0.93, 0.94], ["C", -1.93, 0.94, -0.93], ["C", -0.83, 1.74, -1.73], ["C", -0.83, -1.73, 1.74], ["C", -0.8, -1.83, -1.83], ["C", -0.8, 1.84, 1.84]]}, "notes": {"on all the methods": ["These values are for this defect alone, spread at random, with no clusters or precipitates. The higher concentrations may be far more than the crystal can dissolve.", "A charged defect comes with free carriers or with other defects that balance its charge, and their own scattering is left out, as is any heat that carriers conduct. For a shallow dopant, the free carriers can scatter more than the dopant does.", "Spin–orbit coupling is left out.", "In r²SCAN, the added resistivity at 1e20 per cm³ changes by 0.96% without the finest mesh of wavevectors, by relaxation times, and by 0.68% if the second neighbours' own force constants come from the strain alone.", "In the small supercell, one k-point leaves a force of up to 0.25 eV/Å in r²SCAN on the structure that was relaxed with several. So the defect feels its periodic images strongly there, and the other methods' differences from r²SCAN are less sure.", "The pure crystal's own force constants and scattering rates were calculated once beforehand, in 65 core-hours, which the runs below leave out.", "VASP prints its BRMIX warning once in a charged cell's first, rough run, since that starts from neutral atoms' density. That one is harmless."]}, "run_times": ["r²SCAN relaxation in VASP (65 atoms): 411 s on 32 vCPUs (AMD EPYC).", "r²SCAN relaxation in VASP, 2 runs (65 to 217 atoms): 27 to 442 s each on 16 vCPUs (Intel Xeon).", "r²SCAN force constants in VASP, 4 runs (65 to 217 atoms): 773 to 1,841 s each on 16 vCPUs (AMD EPYC).", "the change in the force constants, and the supercell's stability, 4 runs: 2 s each on 4 vCPUs (AMD EPYC, Intel Xeon).", "the T-matrix, and the Boltzmann equation in phono3py, 3 runs: 312 to 436 s each on 16 vCPUs (AMD EPYC).", "the scattering's phase shifts, for any resonances, 3 runs: 77 to 116 s each on 16 vCPUs (AMD EPYC, Intel Xeon).", "HSE06 relaxation in VASP (65 atoms): 156 s on 16 vCPUs (AMD EPYC).", "HSE06 force constants in VASP (65 atoms): 1,606 s on 16 vCPUs (AMD EPYC).", "PBEsol relaxation in VASP (65 atoms): 38 s on 16 vCPUs (AMD EPYC).", "PBEsol force constants in VASP (65 atoms): 235 s on 16 vCPUs (Intel Xeon)."]}